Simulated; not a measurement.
{"formula": "Ag4CdGe2S7", "space_group": "Cc", "property": "second-order optical susceptibility", "method": {"name": "r²SCAN perturbation theory to third order, for the electrons at low frequency with the ions held", "program": "The DFT code, with our own scripts for the figures over directions", "known_error": "In our tests on CdTe, ZnGeP₂, GaAs and ZnO, whose gaps in r²SCAN are under 1.5 eV, the largest entries were 1.2, 1.2, 1.35 and 3.2 times those measured with infrared light (ZnO's by Zu et al., arXiv:2304.14532), and a smaller entry was far rougher."}, "notes": ["The response has local fields but no excitons, and keeps r²SCAN's own gap, which is about 1.2 eV on its k-mesh, though a mesh can miss the band edges.", "d is half of χ⁽²⁾, in Voigt's notation with x along a, y along b and z normal to both. Symmetry, and Kleinman's at low frequency, gives the entries that aren't listed, and all change sign in the inverted crystal.", "A powder's d is Kurtz and Perry's root mean square over orientations, which ignores phase matching. The largest d is a size, without its sign.", "The remaining notes are on the crystal's structure and ground state.", "r²SCAN puts Cu's and Ag's filled d levels too high, so such a compound's gap is typically 0.6 to 1.1 eV too narrow, and can close."], "values": {"powder_d_pm_per_V": 21.9, "largest_d_with_pump_and_harmonic_polarised_alike_pm_per_V": 48.7, "light_polarised_for_that_d": "at θ = 66° from z and φ = 0° from x", "d_pm_per_V": {"d11": 33.4, "d31": 20.9, "d33": -19.1, "d12": -14.1, "d13": 7.14, "d32": -5.94}, "refractive_indices_for_light_polarised": {"along b": 2.535, "at θ = 44° from z and φ = 180° from x": 2.553, "at θ = 46° from z and φ = 0° from x": 2.634}, "miller_ratio_pm_per_V": 0.123}, "structure": {"cell": {"a": 17.568, "b": 6.834, "c": 10.588, "beta": 93.36}, "sites": [["Ag", "4a", 0, 0.1178, 0], ["Ag", "4a", 0.0683, 0.2998, 0.3547], ["Ag", "4a", 0.2182, 0.3148, 0.0744], ["Ag", "4a", 0.2752, 0.1703, 0.4543], ["Cd", "4a", 0.4275, 0.1697, 0.1657], ["Ge", "4a", 0.138, 0.1799, 0.711], ["Ge", "4a", 0.349, 0.3279, 0.7849], ["S", "4a", 0.046, 0.3245, 0.8143], ["S", "4a", 0.1098, 0.1252, 0.1656], ["S", "4a", 0.1636, 0.3421, 0.5412], ["S", "4a", 0.2445, 0.1722, 0.8571], ["S", "4a", 0.3185, 0.3591, 0.2557], ["S", "4a", 0.3895, 0.1852, 0.6127], ["S", "4a", 0.4398, 0.2917, 0.9379]], "relaxed_in": "r²SCAN", "starting_structure": "a calculated one from the Materials Project"}, "ground_state": {"method": "r²SCAN", "program": "dft", "energy_above_hull_meV_per_atom": 4, "magnetic_order": "none"}, "notes_on_the_results": {"notes": ["Miller's ratio is the powder's d over the cube of the mean linear susceptibility. The run bounds its own numerical error at 0.01 pm/V in an entry of d."]}, "run_times": {"this_property": ["r²SCAN DFPT Raman tensors and χ⁽²⁾ with their ground state (28 atoms, 48 k-points, 320-point k-mesh for the density and further k-points of its own for the field's response): 29 min on 32 vCPUs (AMD EPYC)."]}}